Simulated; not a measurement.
{"formula": "La21Fe8Sn7C12", "space_group": "Fm-3m", "property": "altermagnetism and spin splitting", "method": {"name": "r²SCAN", "program": "dft", "known_error": "Its classing of a given order agreed with a second analysis for all 137 antiferromagnets in our tests, so it is as sure as the calculated order and structure."}, "notes": ["The values leave out spin–orbit coupling.", "The remaining notes are on the crystal's structure and ground state.", "r²SCAN can give a metal moments that are too large, or that the real one lacks, and can choose the wrong order."], "caution": "The crystal's structure or ground state is in some doubt; see the notes after the results.", "structure": {"cell": {"a": 16.553}, "sites": [["La", "4a", 0, 0, 0], ["La", "32f", 0.1354, 0.1354, 0.1354], ["La", "48i", 0.5, 0.1688, 0.1688], ["Fe", "32f", 0.3055, 0.3055, 0.3055], ["Sn", "4b", 0.5, 0.5, 0.5], ["Sn", "24e", 0.2092, 0, 0], ["C", "48g", 0.1097, 0.25, 0.25]], "relaxed_in": "r²SCAN", "starting_structure": "a measured one from the Crystallography Open Database"}, "values": {"is_altermagnet": false, "largest_spin_moment_within_a_sphere_μB": 1.79, "best_other_order_less_best_altermagnet_meV_per_magnetic_atom": -14}, "ground_state": {"method": "r²SCAN", "program": "dft", "energy_above_hull_meV_per_atom": 0, "magnetic_order": "antiferromagnetic"}, "notes_on_the_results": {"notes": ["In the calculated order, spins are opposed in 2/3 of the Fe–Fe pairs at 2.60 Å. The real crystal's pattern can be another.", "It isn't an altermagnet, since a translation takes one spin's atoms to the other's, which makes the two spins' bands the same at every k-point. Of the orders that were searched, the best altermagnet lies 14 meV per Fe higher. That compares the best order of each sort on the structure and k-points of the search's rougher runs, and so leaves out what each gains by relaxing. The two oppose about the same shares of the near pairs of spins, so a list of orders by those shares may show them as one.", "The remaining notes are on the crystal's structure and ground state.", "In its magnetic order, a distortion shifts atoms by up to 0.02 Å, which is averaged out in the structure that is given."]}}